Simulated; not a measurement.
{"formula": "Ni3RhIr", "space_group": "P-1", "property": "Mössbauer parameters", "of": {"nucleus": "193Ir"}, "method": {"name": "r²SCAN", "program": "dft", "known_error": "These runs use the DFT code's usual PAW data, as the ground state did."}, "notes": ["The hyperfine field rests on the calculated magnetic order, leaves out its orbital and dipolar parts, which can be as large, and isn't given as a value. It has hardly been tested at this nucleus, and may be several times off.", "Spin–orbit coupling is left out, which can move the gradients at and beside Ir. In our tests it moved some heavy elements' by next to nothing, and Bi's in Bi₂Se₃ by over half.", "The gradients are those of the magnetic state, whose order, uneven filling of the orbitals or slight distortion can give a site a gradient or an asymmetry that the structure's symmetry forbids.", "The remaining notes are on the crystal's structure and ground state.", "r²SCAN can give a metal moments that are too large, or that the real one lacks, and can choose the wrong order."], "values": {"sites": {"Ir": {"isomer_shift_mm_per_s": 0.83, "quadrupole_splitting_mm_per_s": 0.43, "Vzz_1e21_V_per_m2": 2.76, "asymmetry": 0.33, "Vzz_axis": "at 75° to its shortest bond (to Ni)", "contact_hyperfine_field_T": null}}}, "structure": {"cell": {"a": 4.447, "b": 5.239, "c": 5.716, "alpha": 76.74, "beta": 75.43, "gamma": 72.91}, "sites": [["Ni", "2i", 0.0005, 0.2486, 0.4984], ["Ni", "2i", 0.1939, 0.0502, 0.1028], ["Ni", "2i", 0.1968, 0.5501, 0.1037], ["Rh", "2i", 0.3956, 0.3498, 0.7064], ["Ir", "2i", 0.3984, 0.8493, 0.7057]], "relaxed_in": "r²SCAN", "starting_structure": "a calculated one from the Alexandria database"}, "ground_state": {"method": "r²SCAN", "program": "dft", "energy_above_hull_meV_per_atom": 32, "magnetic_order": "ferromagnetic"}, "notes_on_the_results": {"notes": ["The parameters are for atoms at rest. Velocities are for the γ ray of 73 keV. The splitting has the sign of eQVzz, for the ground level's tabulated quadrupole moment Q of +751 mb (Stone, IAEA, INDC(NDS)-0833, 2021).", "At Ir the calculation gives a contact hyperfine field of −56.6 T, counted as positive along the crystal's net spin moment.", "By Löwdin's projections in the DFT code, Ir's d orbitals hold 8.01 electrons, and dxy + dx²−y² − (dxz + dyz)/2 − dz² is +0.04, with z along the axis of Vzz. These counts move charge from anions to cations, so they compare only between sites with like neighbours, and to about 0.03 electron. A positive imbalance makes Vzz more positive, but uneven p orbitals, which aren't counted, often outweigh it.", "The isomer shift is against Ir metal, from the density at the nucleus by a straight line that is fitted to the measured shifts of 7 sites. So few sites make the known error itself unsure, and five of them are complex ions, which we calculated in salts of our own choice."]}, "run_times": {"this_property": ["r²SCAN single point with electric field gradients (10 atoms, 3,192 k-points, spin-polarised): 4.6 min on 60 vCPUs (Intel Xeon).", "r²SCAN single point with electric field gradients on a coarser k-mesh as a check (10 atoms, 1,540 k-points, spin-polarised): 2.4 min on 16 vCPUs (Intel Xeon).", "r²SCAN single point (10 atoms, 704 k-points, spin-polarised): 3.1 min on 16 vCPUs (AMD EPYC).", "Together these used 6.0 vCPU-hours."]}}